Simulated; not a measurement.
{"formula": "BaGa4Se7", "space_group": "Pc", "property": "dielectric response", "method": {"name": "r²SCAN perturbation theory for the field, and r²SCAN+rVV10 finite displacements for the vibrations, at 0 K", "program": "dft", "known_error": "In our tests against measurements, in r²SCAN, electronic permittivities of main-group and closed-shell compounds were typically 4% too high (65 crystals), and static ones under 20 were 4% off (85, mostly measured at room temperature)."}, "notes": ["The indices and the reflectance, at normal incidence, hold well below the gap and above the vibrations, and the polarisability is by Clausius and Mossotti's relation. A single permittivity is a mean over directions, and the single index and the reflectance follow from the mean electronic permittivity. The principal indices are listed lowest first, and the birefringence is their spread.", "Tensors have x along a and y in the plane of a and b, and a Born tensor is that of the atom at its site's listed position, with a row for each direction of the field. An element's sites are numbered in the structure's order.", "The listed frequencies are harmonic, at Γ and transverse, with each degenerate set given once. Stability away from Γ wasn't calculated.", "The static permittivity is for a cell that keeps its shape, so it leaves out any part from a piezoelectric strain.", "The remaining notes are on the crystal's structure and ground state.", "The gap in r²SCAN+rVV10 is typically 20 to 30% too narrow, by our tests."], "caution": "Some of these results are doubtful; see the notes after them.", "values": {"static_permittivity": 13.3, "electronic_permittivity": 6.36, "ionic_permittivity": 6.94, "refractive_index": 2.52, "principal_refractive_indices": [2.489, 2.506, 2.569], "birefringence": 0.08, "reflectance_below_the_gap": 0.187, "electronic_polarisability_Å3_per_formula_unit": 48.1, "static_permittivity_tensor": [[12.6, 0, -0.1], [0, 13.2, 0], [-0.1, 0, 14.1]], "electronic_permittivity_tensor": [[6.6, 0, 0], [0, 6.2, 0], [0, 0, 6.28]], "born_charges_e": [{"site": "Ba", "mean": 3.0, "tensor": [[3.1, 0.06, -0.04], [-0.03, 3.0, 0.19], [0.13, -0.11, 2.91]]}, {"site": "Ga1", "mean": 2.46, "tensor": [[2.57, -0.29, 0.27], [0.32, 2.51, 0.31], [0.37, -0.16, 2.29]]}, {"site": "Ga2", "mean": 2.41, "tensor": [[2.23, 0.01, -0.02], [0.1, 2.83, 0.59], [0.15, 0.02, 2.19]]}, {"site": "Ga3", "mean": 2.41, "tensor": [[2.72, 0.38, -0.14], [-0.2, 2.34, 0.37], [-0.29, -0.19, 2.17]]}, {"site": "Ga4", "mean": 2.62, "tensor": [[2.6, 0.08, -0.11], [0.03, 2.26, -0.18], [-0.19, 0.17, 3.0]]}, {"site": "Se1", "mean": -1.86, "tensor": [[-1.85, -0.24, -0.44], [-0.36, -1.62, -0.36], [-0.33, -0.24, -2.11]]}, {"site": "Se2", "mean": -1.9, "tensor": [[-2.18, 0.02, -0.03], [0.02, -2.33, 0.3], [0, 0.14, -1.18]]}, {"site": "Se3", "mean": -1.75, "tensor": [[-1.58, -0.4, -0.04], [-0.35, -2.2, 0.07], [-0.1, 0.17, -1.48]]}, {"site": "Se4", "mean": -1.65, "tensor": [[-1.53, -0.02, -0.03], [-0.1, -1.61, -0.66], [-0.1, -0.43, -1.81]]}, {"site": "Se5", "mean": -2.04, "tensor": [[-2.4, 0.03, -0.03], [0.06, -1.16, -0.07], [0.03, -0.18, -2.55]]}, {"site": "Se6", "mean": -1.92, "tensor": [[-1.97, 0.48, 0.51], [0.43, -1.79, -0.37], [0.32, -0.22, -2.01]]}, {"site": "Se7", "mean": -1.78, "tensor": [[-1.7, -0.43, 0.12], [-0.38, -2.23, -0.13], [0, -0.09, -1.42]]}], "infrared_active_frequencies_cm-1": [12, 24, 39, 40, 46, 46, 49, 53, 55, 57, 61, 64, 65, 69, 70, 75, 76, 81, 87, 87, 90, 90, 92, 94, 97, 99, 109, 109, 111, 112, 114, 117, 118, 121, 124, 132, 137, 175, 181, 188, 192, 197, 197, 200, 206, 210, 213, 215, 215, 216, 225, 229, 229, 244, 246, 248, 250, 256, 257, 262, 267, 268, 269, 275, 276, 277, 283, 286, 298], "permittivity_that_each_adds": [0.07, 0.06, 0.0, 0.61, 0.95, 1.07, 0.18, 0.32, 0.04, 0.27, 0.02, 0.01, 0.07, 0.03, 0.09, 0.03, 0.04, 0.0, 0.0, 0.48, 0.02, 0.23, 0.04, 0.0, 0.03, 0.09, 0.08, 0.01, 0.24, 0.0, 0.01, 0.04, 0.04, 0.03, 0.01, 0.05, 0.0, 0.03, 0.0, 0.02, 0.0, 0.01, 0.04, 0.0, 0.25, 0.01, 0.18, 0.35, 0.03, 0.02, 0.01, 0.01, 0.01, 0.01, 0.08, 0.02, 0.02, 0.03, 0.11, 0.03, 0.15, 0.0, 0.08, 0.0, 0.0, 0.05, 0.06, 0.11, 0.01], "other_optical_frequencies_cm-1": [], "highest_polar_longitudinal_frequency_cm-1": 299}, "measured": ["Measured: refractive index 2.4531 (at 1970 nm, least principal value, 298 K, prism).", "Measured: refractive index 2.6436 (at 587.5 nm, middle principal value, 298 K, prism).", "Measured: refractive index 2.5047 (at 1045 nm, middle principal value)."], "structure": {"cell": {"a": 7.648, "b": 6.523, "c": 14.711, "beta": 121.09}, "sites": [["Ba", "2a", 0, 0.1457, 0], ["Ga", "2a", 0.0737, 0.3431, 0.3194], ["Ga", "2a", 0.3287, 0.1359, 0.8219], ["Ga", "2a", 0.558, 0.3351, 0.3059], ["Ga", "2a", 0.5669, 0.4896, 0.0471], ["Se", "2a", 0.2387, 0.3928, 0.5048], ["Se", "2a", 0.2366, 0.481, 0.7373], ["Se", "2a", 0.4673, 0.0097, 0.2231], ["Se", "2a", 0.5622, 0.1339, 0.0082], ["Se", "2a", 0.7492, 0.4696, 0.7429], ["Se", "2a", 0.7826, 0.3514, 0.4929], ["Se", "2a", 0.9968, 0.0041, 0.7672]], "relaxed_in": "r²SCAN+rVV10", "starting_structure": "a measured one from the Crystallography Open Database"}, "ground_state": {"method": "r²SCAN+rVV10", "program": "dft", "energy_above_hull_meV_per_atom": 2, "magnetic_order": "none"}, "notes_on_the_results": {"notes": ["Of the 6.94 that the ions add to the mean permittivity, 1.07 comes from the vibration at 46 cm⁻¹ (kinetic energy 75% Ba and 16% Se), 0.95 from that at 46 cm⁻¹ (75% Ba and 16% Se) and 0.61 from that at 40 cm⁻¹ (47% Se, 39% Ba and 14% Ga). The polar vibrations' mean frequency, weighted by what each adds and taken over inverse squares, is 59 cm⁻¹. That leaves out those under 24 cm⁻¹, which together add only 0.07.", "The lowest optical vibration's kinetic energy is 53% Se and 37% Ba, and the highest one's 62% Ga and 38% Se.", "The lowest frequency is too near zero to tell whether the crystal would distort, since for such a vibration a real one under 20 cm⁻¹ can't be told from an imaginary one."]}, "run_times": {"this_property": ["r²SCAN+rVV10 finite-difference Γ-point phonons with their ground state (24 atoms, 24 k-points): 11 min on 16 vCPUs (AMD EPYC).", "r²SCAN DFPT permittivity and Born charges with their ground state (24 atoms, 24 k-points, further k-points of its own for the field's response): 6.2 min on 16 vCPUs (Intel Xeon).", "Together these used 4.5 vCPU-hours."]}}